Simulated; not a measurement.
{"formula": "NaBa4Al2B8O18Br3", "space_group": "P4_2nm", "property": "relaxed structure and formation energy", "method": {"name": "r²SCAN", "program": "dft", "known_error": "On oxides and halides in our tests, it missed measured formation enthalpies by 0.07 eV per atom and volumes by 1% on average. Its competing phases and elements may have used any of our builds. Put on one zero, their energies agreed within 0.13 meV per atom in nine of ten, but about one magnetic run in fifty ended in another state."}, "notes": ["A learned potential took the relaxation's first steps, and DFT finished it. No distortion of lower symmetry was looked for, except any that an order of spins or orbitals brings, so the crystal may be unstable against one.", "The hull is built from a list of measured and predicted phases of these elements, in the same method. Most of those were relaxed by a learned potential and then loosely by DFT, which in a few left the potential's cell as it was.", "A label such as B1 counts that element's sites, in the structure's order.", "Our list of phases has no other structure of this formula, so none was compared.", "The gap in r²SCAN is typically 20 to 30% too narrow, by our tests."], "values": {"formation_energy_eV_per_atom": -2.863, "energy_above_hull_meV_per_atom": 0, "cohesive_energy_eV_per_atom": 6.23, "band_gap_eV": 4.34, "gap_is_direct": true, "least_direct_gap_eV": 4.34, "density_g_per_cm3": 4.01, "volume_Å3_per_atom": 14.28, "magnetic_order": "none", "dimensions_of_bonding": 3, "is_polar": true, "nearest_neighbours_Å": {"B–O": 1.35, "Al–O": 1.75, "Na–O": 2.53, "Ba–O": 2.77, "Na–Br": 2.87, "Ba–Br": 3.21}, "neighbours": {"Na": "4 O at 2.53 Å and 1 Br at 2.87 Å", "Ba": "7 O (6 at 2.77 to 2.95 and 1 at 3.35 Å) and 3 Br (1 at 3.21, 1 at 3.33 and 1 at 3.40 Å) [1 more O at 3.98 Å]", "Al": "4 O (2 at 1.75 and 2 at 1.76 Å) [AlO₄ tetrahedron]", "B1 and B2": "4 O at 1.43 to 1.53 Å", "B3": "3 O (1 at 1.35, 1 at 1.37 and 1 at 1.39 Å)", "O1 and O3": "1 B at 1.43 Å, 1 Al at 1.76 Å (B–O–Al 123 to 124°) and 2 Ba at 2.93 to 2.95 Å", "O2": "2 B at 1.46 and 1.47 Å (112° apart) and 2 Ba at 2.87 Å", "O4": "2 B at 1.39 and 1.53 Å (119° apart), 1 Na at 2.53 Å and 1 Ba at 2.77 Å", "O5": "1 B at 1.35 Å, 1 Al at 1.75 Å (B–O–Al 139°) and 1 Ba at 2.90 Å", "O6": "2 B at 1.37 and 1.49 Å (121° apart) and 2 Ba at 2.77 and 3.35 Å", "Br1": "1 Na at 2.87 Å and 4 Ba at 3.40 Å", "Br2": "4 Ba (2 at 3.21 and 2 at 3.33 Å)"}, "shortest_distances_of_other_pairs_Å": {"Na–B": 3.14, "Ba–B": 3.21, "Na–Al": 3.74, "Ba–Al": 3.87}, "lowest_mixture_of_other_formulas": [{"formula": "Ba2B5O9Br", "space_group": "Pnn2", "share_of_atoms": 0.683, "formation_energy_eV_per_atom": -2.822, "structure_is_from": "the Materials Project"}, {"formula": "Ba7Al64O103", "space_group": "P-62m", "share_of_atoms": 0.115, "formation_energy_eV_per_atom": -3.324, "structure_is_from": "the Materials Project"}, {"formula": "Ba8Al10O5(BO3)12", "space_group": "P-1", "share_of_atoms": 0.096, "formation_energy_eV_per_atom": -3.081, "structure_is_from": "the Materials Project"}, {"formula": "NaBr", "space_group": "Fm-3m", "share_of_atoms": 0.056, "formation_energy_eV_per_atom": -1.807, "structure_is_from": "the Materials Project"}, {"formula": "Ba3(BO3)Br3", "space_group": "P-1", "share_of_atoms": 0.051, "formation_energy_eV_per_atom": -2.843, "structure_is_from": "the Materials Project"}], "energy_above_that_mixture_meV_per_atom": -14}, "measured": ["Measured at an unlisted temperature: a = 12.144 Å and c = 6.824 Å (Yu et al., Crystal Growth & Design, 2013; COD 4507946). The relaxed volume is 2.2% larger. In the measured cell, the relaxed fractional coordinates put every atom within 0.12 Å of its measured place. One Na atom's 4 nearest O in the measured crystal lie at a mean of 2.62 Å, and in the relaxed one the same atoms lie at a mean of 2.53 Å. One Na atom's nearest Br in the measured crystal lies at 2.95 Å, and in the relaxed one those two lie 2.88 Å apart. Either the calculation or the measurement may be at fault, since published coordinates are often much less sure than the cell.", "Measured: volume 13.98 Å³/atom (296 K, diffraction)."], "structure": {"cell": {"a": 12.225, "c": 6.882}, "sites": [["Na", "2a", 0, 0, 0.0114], ["Ba", "8d", 0.0212, 0.2737, 0.3514], ["Al", "4c", 0.2057, 0.2057, 0.8443], ["B", "4c", 0.2724, 0.2724, 0.2161], ["B", "4c", 0.3192, 0.3192, 0.5483], ["B", "8d", 0.0308, 0.7699, 0.8137], ["O", "4c", 0.2037, 0.2037, 0.0999], ["O", "4c", 0.2513, 0.2513, 0.4234], ["O", "4c", 0.3006, 0.3006, 0.7507], ["O", "8d", 0.0599, 0.802, -0.0003], ["O", "8d", 0.0749, 0.2379, 0.7568], ["O", "8d", 0.11, 0.7494, 0.6767], ["Br", "2a", 0, 0, 0.4292], ["Br", "4b", 0, 0.5, 0.0845]], "relaxed_in": "r²SCAN", "before_relaxation": {"source": "a measured one from the Crystallography Open Database", "space_group": "P4_2nm", "cell": {"a": 12.144, "c": 6.824}, "sites": [["Na", "2a", 0, 0, 0], ["Ba", "8d", 0.0175, 0.2693, 0.3518], ["Al", "4c", 0.2006, 0.2006, 0.8429], ["B", "4c", 0.268, 0.268, 0.208], ["B", "4c", 0.3143, 0.3143, 0.5513], ["B", "8d", 0.0347, 0.7657, 0.8128], ["O", "4c", 0.1983, 0.1983, 0.0994], ["O", "4c", 0.2459, 0.2459, 0.4273], ["O", "4c", 0.297, 0.297, 0.7544], ["O", "8d", 0.0655, 0.7947, 0.0007], ["O", "8d", 0.0715, 0.2363, 0.7551], ["O", "8d", 0.1145, 0.7438, 0.6757], ["Br", "2a", 0, 0, 0.4329], ["Br", "4b", 0, 0.5, 0.0841]]}}, "notes_on_the_results": {"notes": ["Through its 4 O and 1 Br, Na shares edges with 4 Ba and 2 B, and corners with 4 B. Through its 7 O and 3 Br, Ba shares faces with 1 Ba and 1 B, edges with 1 Na, 4 Ba and 2 B, and corners with 3 Ba, 3 Al and 4 B. Through its 4 O, Al shares corners with 6 Ba and 4 B. Through its 4 O, B1 shares faces with 2 Ba, and corners with 2 Ba, 1 Al and 3 B (B–O–B 112 to 121°). Through its 4 O, B2 shares edges with 1 Na and 2 Ba, and corners with 2 Ba, 1 Al and 3 B (B–O–B 112 to 119°). Through its 3 O, B3 shares an edge with 1 Ba, and corners with 1 Na, 2 Ba, 1 Al and 2 B (B–O–B 119 to 121°).", "The formation energy is relative to bcc Na, bcc Ba, fcc Al, α-rhombohedral B, O₂ molecules and solid Br₂.", "The relaxed crystal is itself among the listed phases, one from the Materials Project, and the Materials Project or the COD lists a sample in its space group.", "No moments survive from a start with parallel spins.", "The band gap is direct, at Γ."]}, "run_times": {"relaxation_and_ground_state": ["The learned potential PET-MAD, first guess at the structure, which DFT may not use (72 atoms): 28 s on 4 vCPUs (AMD EPYC).", "r²SCAN single point, 2 runs (72 atoms): 85 s (8 k-points, spin-polarised) and 3.5 min (54 k-points) on 4 vCPUs (Intel Xeon).", "r²SCAN relaxation (72 atoms, 8 k-points, 5 steps): 97 s on 4 vCPUs (Intel Xeon Platinum 8488C).", "r²SCAN single point with band energies, 2 runs (72 atoms, 8 k-points): 19 s (bands at 3 k-points) and 45 s (bands at 30 k-points) on 16 vCPUs (AMD EPYC).", "Together these used 45 vCPU-minutes."]}}